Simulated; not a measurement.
{"formula": "Cr4AuGaC2", "space_group": "P-6m2", "property": "magnetic moments under pressure", "method": {"name": "r²SCAN, from cells of slightly less and more volume with the shape and atoms relaxed, at 0 K", "program": "dft", "known_error": "In our tests of r²SCAN on three strongly magnetic metals, the net moment's fall with pressure was within 12% of the measured one in two of them, but three times too small in YFe₂, and in 29 crystals whose d ln m/d ln V was 1 or more, another meta-GGA found no magnetic order in half, and typically differed by a factor of two in the rest."}, "notes": ["r²SCAN can give V, Cr or Mn moments that are too large, or that the real metal lacks, and may then make it far too soft. In one test, on ten metals in which a third or more of the atoms were of those elements and had at least 1 μB, three bulk moduli were 24 to 43% below the measured ones, and the rest within 18%.", "The values leave out spin–orbit coupling.", "The remaining notes are on the crystal's structure and ground state.", "r²SCAN puts the magnetic metals Cr, Fe and Co too low in energy beside many of their compounds, so one that has been made can seem unstable, most of all where that element is among its competing phases.", "r²SCAN can give a metal moments that are too large, or that the real one lacks, and can choose the wrong order."], "structure": {"cell": {"a": 2.973, "c": 12.735}, "sites": [["Cr", "2g", 0, 0, 0.336], ["Cr", "2h", "1/3", "2/3", 0.1737], ["Au", "1a", 0, 0, 0], ["Ga", "1d", "1/3", "2/3", 0.5], ["C", "2i", "2/3", "1/3", 0.2548]], "relaxed_in": "r²SCAN", "starting_structure": "a calculated one from the Open Quantum Materials Database"}, "values": {"log_moment_slope_with_log_volume": 1.22, "hydrostatic_bulk_modulus_GPa": 151}, "ground_state": {"method": "r²SCAN", "program": "dft", "energy_above_hull_meV_per_atom": 48, "magnetic_order": "ferrimagnetic"}, "notes_on_the_results": {"notes": ["With 2% less and more volume (steps of 0.02 in ln V), and the shape and atoms relaxed, in the same magnetic order, the pressure changes by +3.24 and −2.81 GPa, which is a bulk modulus of 151 GPa. Each 1% of volume changes a by 0.33% and c by 0.35%.", "The integral of the spin density's size, which is 1.24 μB per atom, changes by −2.30% when squeezed and by +2.58% when stretched, so d ln m/d ln V is 1.22. The net moment changes by −0.017 and +0.068 μB per formula unit."]}, "run_times": {"this_property": ["r²SCAN relaxation in a fixed cell, 5 runs (8 atoms, 1,156 k-points, spin-polarised): from 18 s (2 steps) to 53 s (3 steps) on 16 vCPUs (Intel Xeon), summing to 2.9 min."]}}